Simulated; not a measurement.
{"formula": "Sc2HfP", "space_group": "Cmcm", "property": "orbital make-up of the electronic states", "method": {"name": "r²SCAN, with Löwdin's projections of the states", "program": "our DFT code", "known_error": "In our tests on 61 crystals, our DFT code and VASP agreed within 0.05 eV on a centre and 1 point on a share nine times in ten, but another choice of orbitals often changes a share by 10 to 60% of itself, and typically moves a centre by 0.1 eV, or by 0.3 for an early metal's d and 0.7 for a metal's p."}, "notes": ["Our DFT code projects the states on free atoms' orbitals, made orthogonal by Löwdin's method, and our own script averages over energy, so counts and shares are approximate.", "A shell's centre is the mean energy of the middle 80% of its filled states, over all its element's atoms, and its marks are the means around their 10% and 90% points. Its count includes its share of the bonds, so a formally empty shell has one too.", "Energies are from the Fermi level, and states are counted down to −17 eV. A shell may have gaps between its marks, so its centre is a mean and needn't be a level. Weight in a distant band can pull a mark far out, and the centre too.", "Densities of states are of both spins, and are converged to about 5%, except beside narrow peaks and in dips. Those at the Fermi level are averaged over about 0.1 eV, so beside a steep edge they take in its tail.", "The rest of the states lies in shells that aren't named, such as most elements' outer s, or in no orbital, as between the atoms. Most metals' empty p shells aren't projected on, so their neighbours' counts and shares take in part of that weight.", "The d shell of Sc is wide enough to take in part of the neighbours' states, so its weight in the filled states and at the Fermi level can be too high.", "These states are calculated without spin–orbit coupling, which would split Hf 5d."], "structure": {"cell": {"a": 3.572, "b": 10.6, "c": 8.327}, "sites": [["Sc", "8f", 0, 0.1396, 0.0484], ["Hf", "4c", 0, 0.4333, 0.25], ["P", "4c", 0, 0.7438, 0.25]], "relaxed_in": "r²SCAN", "starting_structure": "a calculated one from the Alexandria database"}, "values": {"filled_shells": {"Sc 3d": {"electrons_per_atom": 1.9, "centre_eV": -1.45, "lower_mark_eV": -5.1, "upper_mark_eV": -0.2}, "Hf 5d": {"electrons_per_atom": 3.1, "centre_eV": -1.47, "lower_mark_eV": -5.0, "upper_mark_eV": -0.3}, "P 3p": {"electrons_per_atom": 3.9, "centre_eV": -3.86, "lower_mark_eV": -5.2, "upper_mark_eV": -1.9}}, "states_at_the_fermi_level_per_eV_per_atom": 0.66, "mean_states_per_eV_per_atom_in_ranges_from_the_fermi_level": {"−1.5 to 0 eV": 0.88, "−0.3 to 0 eV": 0.99, "0 to 0.3 eV": 0.62, "0 to 1.5 eV": 0.78}, "shares_at_the_fermi_level_percent": {"Sc 3d": 55, "Hf 5d": 30, "P 3p": 3, "the rest": 13}, "states_at_the_fermi_level_per_eV_per_atom_of_its_element": {"Sc 3d": 0.72, "Hf 5d": 0.79, "P 3p": 0.08}}, "ground_state": {"method": "r²SCAN", "program": "our DFT code", "energy_above_hull_meV_per_atom": 57, "magnetic_order": "none"}, "notes_on_the_results": {"notes": ["Within 1.5 eV of the Fermi level the density of states, per eV and atom and averaged over about 0.1 eV, is highest (1.21) at −0.30 eV. It stays above half of that from −1.13 to +0.03 eV. Within 1.5 eV of the Fermi level it is lowest (0.44) at −1.30 eV."]}, "run_times": {"this_property": ["Our DFT code, r²SCAN single point with density of states (8 atoms, 605 k-points, 2,888-point k-mesh for the density of states): 30 s on 16 vCPUs (AMD EPYC)."]}}